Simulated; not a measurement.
{"fragment": "SiH3", "formula": "SiH3", "face": "Ti₅Si₃(0001)", "about": "Part of a network of reactions for the thermal atomic layer deposition of Ti5Si3 on itself. The slab was cut from the crystal at rev-vdW-DF2's lattice (a = 7.444, c = 5.105 Å), and is 7.7 Å thick, with its lowest 53% of atoms held and Si and Ti outermost. In rev-vdW-DF2 it had the lowest surface energy of 13 endings of 3 low-index faces that aren't polar, each in its smallest cell, at chemical potentials midway between those of the film's equilibria with its two neighbouring solids. It's a magnet in rev-vdW-DF2, with up to 0.3 μB on an atom, and the learned potentials that proposed its structures take no spin. In rev-vdW-DF2's tests of this slab with Cl, CO and an adatom, a finer k-mesh than the energies' moved an energy of adsorption by up to 0.005 eV (0.2%), and more held layers by 0.08 eV (3.8%), where the percentages are of those energies' mean size. The moments lie in the slab's held underside, and the calculated crystal has none. They vary by a few μB a cell with the method and the k-mesh, at little cost in energy. r²SCAN+rVV10 would make the clean slab a stronger magnet, and 10 meV an atom lower than without spin, but that state isn't used.", "method": "Plane-wave PAW DFT. rev-vdW-DF2 made the structures and vibrations, from starts that learned potentials proposed, and r²SCAN+rVV10, optB88-vdW and RPBE are single points on those structures. optB88-vdW is close kin to rev-vdW-DF2, so their agreement shows little, and RPBE has no dispersion, so it binds large fragments too weakly. A star marks what is adsorbed. Each fragment is alone in its cell on a clean face, where a film that grows is crowded and rough. Energies are electronic, with no zero-point energy unless they say so. The slab is Ti54Si36, with its lowest 48 atoms held, in a cell of 1.44 nm² by 25 Å, with a dipole correction. Its k-mesh is 2×2 shifted for structures and 3×3 shifted for energies, which are extrapolated from a Gaussian smearing of 0.2 eV. Each energy had a search for lower electronic states. rev-vdW-DF2's also tested for a magnet, and the other methods have spin only where it found one. Free molecules and solids were relaxed in rev-vdW-DF2 too, in cells and meshes of their own, and each method has one cutoff for them and the slab. Atoms count as bonded within 1.22 times the sum of their covalent radii plus 0.1 Å, and hollows of different stacking aren't told apart. Wavenumbers are with the slab held still, so by the reduced mass the stretch of a bond to one of its atoms is too low, by up to about half where that atom is much the lighter.", "search": "The learned potential PET-MAD relaxed 32 starts, which were made by docking it at random sites. It then tried 16 changes to the lowest. Another learned potential relaxed 96 more starts. DFT relaxed 3 of the proposed structures. Its state came from none of those searches' starts, but from a second search or a saddle's descent.", "known_errors": ["Against 9 binding energies of H, O and small molecules on Ru, Rh and Ir, derived from measurements, the mean absolute error was 0.33 eV (29% of the mean size) in rev-vdW-DF2, 0.49 (43%) in r²SCAN+rVV10, 0.33 (29%) in optB88-vdW and 0.29 (25%) in RPBE. In rev-vdW-DF2, all of them were too strong. RPBE's error is mostly that of NH₃ and two alkanes, which it binds too weakly or not at all. In rev-vdW-DF2, 7 differences between them of over 0.2 eV (0.61 on average) were 25% off, and 100% had the right sign. So rev-vdW-DF2 missed our pass mark (0.2 eV and 25%, with differences under 50% off and 85% right in sign). Trends between faces are barely tested. No measured case had a halogen, a precursor or a large ligand, or was on Mo or a compound.", "A random 75 early fragments were searched again, about three times as hard and from another seed. In rev-vdW-DF2 that found a state over 0.1 eV lower (3% of a mean formation energy) in 6 of them, by at most 0.8 eV. The larger ones among them had had about 50 to 65 starts on PET-MAD, where later ones have 112."], "first_starts_that_became_something_else_on_PET-MAD": {"SiH2* + H*": 1}, "formation_energy_eV": {"reaction": "SiH4(g) → SiH3* + 0.5 H2(g)", "rev-vdW-DF2": -2.1, "r²SCAN+rVV10": -2.2, "optB88-vdW": -1.99, "RPBE": -1.48, "range": "0.72 eV, 37% of their mean size (0.21 eV without RPBE)", "signs": "agree"}, "in_rev-vdW-DF2": {"bonded": "Si to 3 Ti; H to 1 Ti (×2)", "bonds_to_the_slab_Å": {"Si1–Ti(s)": [2.55, 2.55, 2.67], "H2–Ti(s)": [2.0], "H4–Ti(s)": [2.0]}, "own_bonds_Å": {"Si1–H2": 1.58, "Si1–H3": 1.5, "Si1–H4": 1.58}, "bader_charge_e": -0.71, "bader_charges_e": {"Si1": 1.24, "H2": -0.66, "H3": -0.62, "H4": -0.66}, "work_function_eV": {"clean": 4.54, "with_it": 4.56}, "d_band_centre_of_the_bonded_atoms_when_clean_eV": 0.95, "moment_of_the_cell_μB": {"clean": 2.07, "with_it": 3.26}, "largest_move_of_a_slab_atom_Å": 0.14, "wavenumbers_cm-1": "176 232 263 368 556 632 633 1078 1115 1642 1667 2109", "poses_and_their_eV_above_it_on_the_structures_mesh": [["Si to 3 Ti; H to 1 Ti (×2)", 0.0], ["Si to 3 Ti", 0.05]], "structure_Å": "Si1 0.00 0.00 1.65; H2 1.42 0.68 1.84; H3 -0.71 0.41 2.90; H4 0.12 -1.57 1.84; Ti(s) -0.07 -1.83 -0.13; Ti(s) -1.63 0.94 -0.24; Ti(s) 1.54 0.98 -0.13"}, "doubts": ["Some of these results are doubtful; see the notes after them."], "notes_on_the_results": {"doubts": ["It has no spin in r²SCAN+rVV10, which would make the slab a stronger magnet. Its energy includes rev-vdW-DF2's change with spin less the clean slab's, of -0.02 eV.", "It had the program's warning on its electronic state: unconfirmed state."]}, "run_times": ["a search for a fragment's poses with the learned potential PET-MAD (94 atoms): 191 s on 16 vCPUs (AMD EPYC).", "relaxations with a learned potential, and not DFT (94 atoms): 14 s on one shared H100.", "rev-vdW-DF2 relaxation of a slab, 4 runs (90 to 94 atoms): 360 to 1,777 s each on 16 vCPUs (AMD EPYC, AMD EPYC 9755, Intel Xeon).", "rev-vdW-DF2 single point on a slab, with a search for lower electronic states, 5 runs (90 to 94 atoms): 38 to 9,352 s each on 16 vCPUs (AMD EPYC, AMD EPYC 9755, Intel Xeon).", "r²SCAN+rVV10 single point on a slab, with a search for lower electronic states, 2 runs (90 to 94 atoms): 334 to 346 s each on 16 vCPUs (AMD EPYC 9755, Intel Xeon).", "optB88-vdW single point on a slab, with a search for lower electronic states, 2 runs (90 to 94 atoms): 889 to 1,045 s each on 16 vCPUs (AMD EPYC, Intel Xeon 6975P-C).", "RPBE single point on a slab, with a search for lower electronic states, 2 runs (90 to 94 atoms): 1,175 to 1,297 s each on 16 vCPUs (AMD EPYC, AMD EPYC 9755).", "rev-vdW-DF2 force constants of an adsorbate by finite differences in the DFT code (94 atoms): 1,588 s on 16 vCPUs (AMD EPYC 9755)."]}